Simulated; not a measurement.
{"formula": "CeAmZr2O7", "space_group": "Imma", "property": "relaxed structure and formation energy", "method": {"name": "r²SCAN+U (U = 1 eV on Ce)", "program": "dft", "known_error": "On oxides and halides of Ce and uranium in our tests, it missed measured formation enthalpies by 0.04 eV per atom on average."}, "notes": ["One compound that might be among its lowest competing phases, Ce₅Am₁₁O₂₄ (structure by analogy, space group P1, with 40 atoms in its primitive cell), went uncalculated, so the energy above the hull may be too low.", "DFT took every step of the relaxation. No distortion of lower symmetry was looked for, except any that an order of spins or orbitals brings, so the crystal may be unstable against one.", "The values with spin–orbit coupling rest on a further run, with no atom moved and the spins started along c. All the others leave it out.", "The hull is built from a list of measured and predicted phases of these elements, in the same method. Most of those were relaxed by a learned potential and then loosely by DFT, which in a few left the potential's cell as it was.", "The energies of the metals with a U, and of O₂, F₂ and Cl₂, each have a shift that is fitted to measured formation enthalpies.", "The density takes Am's mass number as 243.", "A label such as Zr1 counts that element's sites, in the structure's order.", "Our list of phases has no other structure of this formula, so none was compared.", "Nearly all the compounds of Am from which the hull is built are copies of like elements' compounds, so a missing competing phase is likelier than usual.", "A partly filled 5f shell has several states in r²SCAN, and a calculation can end in one that is up to 0.1 eV per atom above the lowest, with another gap and another ranking of the magnetic orders. In our tests against measurement, r²SCAN bound trivalent americium too weakly, by about 0.8 eV for each Am atom, and tetravalent by 0.4. So it can make americium divalent where it really isn't.", "The moments on americium are the spins alone, without the orbital moment. In trivalent americium, the usual kind, the orbital moment cancels the spin, so americium may really have no moment.", "Americium has no stable isotope, so this crystal is radioactive.", "The electrons with a U may settle in several states, and this is the lowest that a search found in this cell. The moment on Ce is the spin alone, without the orbital moment, which opposes the spin and is usually larger.", "Its two gaps alone don't show whether spin–orbit coupling has inverted the bands.", "The formation energy isn't corrected for spin–orbit coupling.", "r²SCAN+U can choose the wrong magnetic order, or give one to a crystal that really has none."], "caution": "Some of these results are doubtful; see the notes after them.", "values": {"formation_energy_eV_per_atom": -3.763, "energy_above_hull_meV_per_atom": 0, "band_gap_eV": 0.18, "gap_is_direct": false, "least_direct_gap_eV": 0.2, "density_g_per_cm3": 7.33, "volume_Å3_per_atom": 13.95, "magnetic_order": "ferromagnetic", "kind_of_order_is_decided_in_this_method": true, "net_moment_μB_per_formula_unit": 7.0, "band_gap_with_spin_orbit_eV": 0.27, "dimensions_of_bonding": 3, "is_polar": false, "nearest_neighbours_Å": {"Zr–O": 2.1, "Am–O": 2.31, "Ce–O": 2.33}, "neighbours": {"Ce": "8 O (2 at 2.33 and 6 at 2.60 Å)", "Am": "8 O (2 at 2.31 and 6 at 2.59 Å, the nearest two 180° apart)", "Zr1 and Zr2": "6 O at 2.10 Å [ZrO₆ octahedron, angles 82 to 98°]", "O1": "2 Am at 2.31 Å and 2 Ce at 2.33 Å", "O2": "2 Zr at 2.10 Å (128° apart) and 2 Am at 2.59 Å", "O3": "2 Zr at 2.10 Å (129° apart) and 2 Ce at 2.60 Å", "O4": "2 Zr at 2.10 Å (129° apart), 1 Am at 2.59 Å and 1 Ce at 2.60 Å"}, "shortest_distances_of_other_pairs_Å": {"Ce–Ce": 3.78, "Am–Zr": 3.78, "Zr–Zr": 3.78, "Ce–Am": 3.79, "Ce–Zr": 3.79, "Am–Am": 3.79}, "lowest_mixture_of_other_formulas": [{"formula": "Am2Zr2O7", "space_group": "Fd-3m", "share_of_atoms": 0.5, "formation_energy_eV_per_atom": -3.639, "structure_is_by_analogy": true}, {"formula": "Ce2Zr2O7", "space_group": "Fd-3m", "share_of_atoms": 0.5, "formation_energy_eV_per_atom": -3.888, "structure_is_from": "the Materials Project"}], "energy_above_that_mixture_meV_per_atom": 0}, "structure": {"cell": {"a": 7.58, "b": 7.563, "c": 10.703}, "sites": [["Ce", "4a", 0, 0, 0], ["Am", "4c", 0.25, 0.25, 0.25], ["Zr", "4b", 0, 0, 0.5], ["Zr", "4d", 0.25, 0.25, 0.75], ["O", "4e", 0, 0.25, 0.1273], ["O", "4e", 0, 0.25, 0.4147], ["O", "4e", 0, 0.25, 0.8339], ["O", "16j", 0.2089, 0.0406, 0.6252]], "relaxed_in": "r²SCAN+U (U = 1 eV on Ce)", "before_relaxation": {"source": "a guess, made by putting other elements into another crystal's structure, with its cell estimated from like compounds, by learned potentials and a fit to DFT's volumes", "space_group": "Imma", "cell": {"a": 7.571, "b": 7.579, "c": 10.711}, "sites": [["Ce", "4a", 0, 0, 0], ["Am", "4c", 0.25, 0.25, 0.25], ["Zr", "4b", 0, 0, 0.5], ["Zr", "4d", 0.25, 0.25, 0.75], ["O", "4e", 0, 0.25, 0.1234], ["O", "4e", 0, 0.25, 0.4147], ["O", "4e", 0, 0.25, 0.8338], ["O", "16j", 0.2087, 0.0399, 0.6255]]}}, "notes_on_the_results": {"notes": ["Through its 8 O, Ce shares edges with 2 Ce, 4 Am and 6 Zr. Through its 8 O, Am shares edges with 4 Ce, 2 Am and 6 Zr. Through its 6 O, Zr1 shares edges with 2 Ce and 4 Am, and corners with 6 Zr (Zr–O–Zr 128 to 129°). Through its 6 O, Zr2 shares edges with 4 Ce and 2 Am, and corners with 6 Zr (Zr–O–Zr 129°).", "The formation energy is relative to Ce's fitted energy, distorted double hcp Am (antiferromagnetic in r²SCAN, unlike the real metal), ω-Zr (not its usual form) and O₂'s fitted energy.", "The relaxed crystal is itself among the listed phases, one built by analogy with a form of LaNdZr₂O₇.", "Occupations of the f shells' natural orbitals, out of 1 for each spin, with U = 1 eV on Ce: Ce, majority 0.97, 0.05, 0.03, 0.02 × 2, 0.01 × 2 and minority 0.04, 0.02, 0.01 × 5.", "The band gap is indirect, from Γ to the zone-boundary point k = (0.5, 0, 0.5). Both edges of the gap belong to the majority spin. The least direct gap within one spin lies at Γ. r²SCAN puts the filled 5f levels of americium too high and the empty ones too low, so the real gap may be much wider than r²SCAN's, as it was by 1.5 to 2 eV in our tests of three dioxides. Here k is in the reciprocal axes of the conventional cell."]}, "run_times": {"relaxation_and_ground_state": ["r²SCAN+U single point, 7 runs (22 atoms, spin-polarised): from 57 s (16 k-points, light settings) to 7.1 min (3×3×3 k-mesh) on 4 vCPUs (Intel Xeon), summing to 16 min.", "r²SCAN+U single point, 17 runs (spin-polarised): from 19 s (22 atoms, 48 k-points, light settings) to 25 min (44 atoms, 64 k-points) on 16 vCPUs, summing to 56 min.", "r²SCAN+U search for the lowest filling of the orbitals, 2 runs (22 atoms, 2×2×2 k-mesh, spin-polarised, light settings): 61 s to 3.8 min each on 4 vCPUs (Intel Xeon).", "r²SCAN+U relaxation (22 atoms, 4×4×4 k-mesh, spin-polarised, 6 steps): 5.3 min on 16 vCPUs (Intel Xeon).", "r²SCAN+U single point with band energies, 3 runs (22 atoms, spin-polarised): from 70 s (48 k-points, bands at 13 k-points) to 2.5 min (128 k-points, bands at 92 k-points) on 16 vCPUs (Intel Xeon), summing to 5.3 min.", "r²SCAN+U+SOC single point with band energies, 2 runs (22 atoms, 48 k-points): 5.4 min (bands at 13 k-points) and 14 min (with a search for the band edges over many further k-points) on 16 vCPUs (Intel Xeon).", "Together these used 24 vCPU-hours."]}}